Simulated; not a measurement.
{"formula": "HgCd3Se4", "space_group": "P-43m", "property": "point defect", "of": {"defect": "Cd vacancy"}, "method": {"name": "r²SCAN+rVV10 supercell at one k-point, searched from several starting structures in PBEsol, corrected for its size, and set against HSE06's band edges", "program": "VASP 6.6.1, with our DFT code for the band edges and the permittivity, and pydefect 0.10.1 for the correction"}, "notes": ["Charges from +4 to −2 were calculated, in a supercell of 48 atoms whose images lie 10.6 Å apart. There, at one mean-value k-point, away from Γ, VASP relaxed 33 defect structures with PBEsol, and then, with r²SCAN+rVV10, the best at each charge that the defect held. A relaxation stops, often at its first step in the second functional, once it is predicted to gain under 4 meV more in the first or 8 meV in the second, and that gain is counted. One that runs out of steps may have up to 50 meV left. The size correction (after Kumagai and Oba) uses a static permittivity of 13.1.", "The remaining notes are on the crystal's structure and ground state.", "Without spin–orbit coupling, a narrow gap in r²SCAN+rVV10 of a compound of Sb, Te, Hg or Tl can be too wide as well as too narrow.", "With spin–orbit coupling a gap in r²SCAN+rVV10 is usually too narrow, so it needn't be nearer the real one than the gap without."], "caution": "Some of these results are doubtful; see the notes after them.", "values": {"host_band_gap_eV": 1.07, "stable_charges": [2, 0, -2], "further_charges_may_be_stable": true, "transition_levels": [{"charges": "+2/0", "above_valence_band_eV": 0.2, "below_conduction_band_eV": 0.87}, {"charges": "0/-2", "above_valence_band_eV": 0.54, "below_conduction_band_eV": 0.52}], "formation_energy_with_fermi_level_at_valence_band_top_eV": {"+4": 1.74, "+2": 1.37, "0": 1.77, "-2": 2.85}, "formation_energy_with_fermi_level_in_mid_gap_eV": 1.77, "growth_for_these_energies": {"favours_the_defect": "most", "chemical_potentials_from_elements_at_0_K_eV": {"Cd": -1.45}, "in_equilibrium_with": ["the phases into which the crystal would decompose, in its place", "elemental Se", "solid CdSe from the Materials Project"]}, "opposite_growth": {"chemical_potentials_from_elements_at_0_K_eV": {"Cd": -0.95}, "in_equilibrium_with": ["the phases into which the crystal would decompose, in its place", "elemental Hg", "solid CdSe from the Materials Project", "solid HgSe from the Materials Project"], "adds_to_formation_energy_eV": 0.51}}, "structure": {"cell": {"a": 6.112}, "sites": [["Hg", "1a", 0, 0, 0], ["Cd", "3c", 0, 0.5, 0.5], ["Se", "4e", 0.2516, 0.2516, 0.2516]], "relaxed_in": "r²SCAN+rVV10", "starting_structure": "a calculated one from the Alexandria database"}, "ground_state": {"method": "r²SCAN+rVV10", "program": "our DFT code", "energy_above_hull_meV_per_atom": 9, "magnetic_order": "none"}, "notes_on_the_results": {"notes": ["Aligned by the mean electrostatic potential, HSE06's valence-band top lies 0.26 eV below r²SCAN+rVV10's, and its conduction-band bottom 0.26 eV above r²SCAN+rVV10's, whose gap is 0.55 eV with the supercell's settings. These values leave out spin–orbit coupling, which narrows the ground state's gap by 0.11 eV. Unless it is said below, a deep level stays put while those edges move, so its depth changes by that edge's shift.", "The level (+2/0) takes more than one electron at once, and there the charge +1 lies at most 0.20 eV higher (which is what a free hole adds to the charge of 0), so the size of any negative U isn't known. The level (0/−2) takes more than one electron at once, but there the charge −1 lies 0.02 eV higher with its hole self-trapped (and its self-interaction taken out), so near that a negative U isn't shown.", "At a charge of −2, its 4 nearest Se (at first 2.64 Å away) move about 0.3 Å inwards. At a charge of 0, one Se atom nearby moves 1.0 Å towards the site, and then has 1 Se at 2.41 Å and 2 Cd at 2.71 Å, while one other Se atom moves 0.9 Å towards the site. At a charge of +2, one Se atom nearby moves 2.3 Å, into the empty site, and then has 2 Se at 2.39 Å.", "At a charge of +4 it or the atoms near it can rearrange, but the best such structure that was found misses being stable by 0.37 eV where it comes nearest: one Se atom nearby moves 2.3 Å, into the empty site, and then has 2 Se at 2.27 to 2.41 Å, while one other Se atom moves 2.0 Å towards the site, and 4 atoms have between them formed 3 Se–Se bonds of 2.27 to 2.41 Å.", "These energies put the crystal 9 meV per atom above its competing phases of other formulas, which is within the functional's error, so it is taken as level with them, which narrows the chemical potentials' range or fixes them.", "The following capture's numbers are only for information, and aren't settled, since one of its two states is never stable. At a charge of −1 the defect can capture an electron from the conduction-band bottom, which frees 0.55 eV. The atoms then move, by 10.1 amu^½ Å in mass-weighted distance, and give 0.63 eV to phonons, which is more than that, so it gives off no light. Of that relaxation, 0.14 eV is the correction for the cell's size, mostly for the ions' polarisation beyond it. The motion and its forces are only those within the cell. By the forces that set off that motion, the phonons' mean energy is 10 meV, and so the Huang–Rhys factor is 64. The two states' parabolas cross 0.00 eV up, which is the classical barrier to capture without light. Any error in HSE06's gap passes into these energies. This capture is at the level (−1/−2), 0.52 eV above the valence-band top and 0.55 eV below the conduction-band bottom. That isn't among the levels above, since the state at a charge of −1 misses being stable by 0.02 eV where it comes nearest. In that state the hole traps itself. 68% of its orbital is on one Se. The Se's bond to Hg, of 2.58 Å, lengthens by 0.16 Å, and its 2 bonds to Cd, of 2.62 Å, lengthen by 0.06 Å. The Se moves 0.59 Å relative to those neighbours.", "At a charge of 0 or above, the vacancy's holes can bond the anions around it in many ways. So further starting structures brought those anions together, or moved one towards the empty site. The most promising new structures, if any, were also relaxed in r²SCAN+rVV10, and count where it finds them clearly lower. A still lower one isn't ruled out. That near the valence-band top, and at so high a charge, (+2/0) may not lie in the gap at all, given the error of the correction for the cell's size.", "With the Fermi level at the valence-band top, the formation energy is 2.33 eV at a charge of −1. By these runs that charge is never stable.", "The level (+2/0) lies inside r²SCAN's own valence band, and would leave the gap if it moved with that edge to HSE06's. Only the nearest neighbours are listed, so longer bonds may be left out."], "on_the_method": {"known_error": "This sort of defect wasn't checked systematically, but donors' levels deeper than 0.1 eV were 0.4 eV from measured ones on average, and anion vacancies' 0.6 eV; formation energies were 0.5 eV off for Schottky and Frenkel pairs, nearly all in halides, and a like calculation of neutral oxygen vacancies was 0.8 eV off."}}, "run_times": {"this_property": ["Our DFT code, r²SCAN single point, 2 runs (8 atoms): 7 s (54 k-points) and 10 s (256 k-points) on 4 vCPUs (AMD EPYC).", "Our DFT code, r²SCAN single point with band energies, 2 runs (8 atoms, 5×5×5 k-mesh): 6 s (bands at 2 k-points) and 14 s (bands at 36 k-points) on 4 vCPUs (AMD EPYC).", "Our DFT code, HSE06 single point (8 atoms, 5×5×5 k-mesh): 26 s on 16 vCPUs (AMD EPYC).", "Our DFT code, r²SCAN single point with band energies (8 atoms, 5×5×5 k-mesh, bands at 4 k-points): 6 s on 4 vCPUs (Intel Xeon 6975P-C).", "Our DFT code, r²SCAN DFPT Γ-point phonons, permittivity and Born charges with their ground state (8 atoms, 256 k-points, further k-points of its own for the field's response): 2.3 min on 4 vCPUs (AMD EPYC 9R45).", "pydefect, finite-size charge corrections, 43 runs: 2 to 4 s each on 4 vCPUs, summing to 2.1 min.", "Its runs, timed or not, include those on the perfect crystal, and any on an element, but not those behind its hull of competing phases."]}}